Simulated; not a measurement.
{"formula": "Ag3HS2", "space_group": "R-3m", "property": "relaxed structure and formation energy", "method": {"name": "r²SCAN", "program": "dft", "known_error": "On compounds other than oxides and halides in our tests, it missed measured formation enthalpies by 0.06 eV per atom and volumes by 1.6% on average. Its competing phases and elements may have used any of our builds. Put on one zero, their energies agreed within 0.13 meV per atom in nine of ten, but about one magnetic run in fifty ended in another state."}, "notes": ["A learned potential took the relaxation's first steps, and DFT finished it. No distortion of lower symmetry was looked for, except any that an order of spins or orbitals brings, so the crystal may be unstable against one.", "The hull is built from a list of measured and predicted phases of these elements, in the same method. Most of those were relaxed by a learned potential and then loosely by DFT, which in a few left the potential's cell as it was.", "In our tests the cohesive energies of 22 transition metals missed by 0.4 eV per atom on average, and a compound carries its elements' errors in proportion.", "The formation energy is relative to fcc Ag, H₂ molecules and orthorhombic S₈.", "Our list of phases has no other structure of this formula, so none was compared.", "r²SCAN puts Cu's and Ag's filled d levels too high, so such a compound's gap is typically 0.6 to 1.1 eV too narrow, and can close."], "structure": {"cell": {"a": 7.649, "c": 7.308}, "sites": [["Ag", "9d", 0.5, 0, 0.5], ["H", "3b", 0, 0, 0.5], ["S", "6c", 0, 0, 0.2793]], "relaxed_in": "r²SCAN", "before_relaxation": {"source": "a calculated one, made by putting other elements into a structure from the Materials Project or the Crystallography Open Database and relaxing it with the learned potential PET-OMat", "space_group": "R-3m", "cell": {"a": 7.716, "c": 7.379}, "sites": [["Ag", "9d", 0.5, 0, 0.5], ["H", "3b", 0, 0, 0.5], ["S", "6c", 0, 0, 0.2786]]}}, "values": {"formation_energy_eV_per_atom": -0.105, "energy_above_hull_meV_per_atom": 31, "cohesive_energy_eV_per_atom": 2.91, "band_gap_eV": 1.87, "gap_is_direct": false, "least_direct_gap_eV": 1.95, "density_g_per_cm3": 5.23, "volume_Å3_per_atom": 20.57, "magnetic_order": "none", "dimensions_of_bonding": 3, "is_polar": false, "nearest_neighbours_Å": {"H–S": 1.61, "Ag–S": 2.36}, "neighbours": {"Ag": "2 S at 2.36 Å (180° apart)", "H": "2 S at 1.61 Å (180° apart)", "S": "1 H at 1.61 Å and 3 Ag at 2.36 Å"}, "shortest_distances_of_other_pairs_Å": {"Ag–Ag": 3.29}, "lowest_mixture_of_other_formulas": [{"formula": "Ag2S", "space_group": "Cmcm", "share_of_atoms": 0.75, "formation_energy_eV_per_atom": -0.125, "structure_is_from": "the Materials Project"}, {"formula": "H2S", "space_group": "Pbcm", "share_of_atoms": 0.25, "formation_energy_eV_per_atom": -0.171, "structure_is_from": "the Materials Project"}], "energy_above_that_mixture_meV_per_atom": 31}, "notes_on_the_results": {"notes": ["No moments survive from a start with parallel spins.", "The band gap is indirect, from a point near k = (0, 0.04, 1.02) to Γ. The least direct gap lies at Γ. Here k is in the reciprocal axes of the conventional cell."]}, "run_times": {"relaxation_and_ground_state": ["r²SCAN single point, 2 runs (6 atoms): 8 s (320 k-points) and 12 s (100 k-points, spin-polarised) on 4 vCPUs (Intel Xeon).", "r²SCAN relaxation (6 atoms, 100 k-points, 6 steps): 9 s on 4 vCPUs (AMD EPYC).", "r²SCAN single point with band energies, 4 runs (6 atoms, 100 k-points): from 5 s (bands at 18 k-points) to 8 s (bands at 22 k-points) on 4 vCPUs, summing to 24 s.", "Together these used 3.5 vCPU-minutes."]}}